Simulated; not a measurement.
{"formula": "CeRhGe3", "space_group": "I4mm", "property": "a calculation that gave no result", "of": {"calculation": "small strains"}, "method": {"name": "small strains, for the crystal as relaxed in r²SCAN", "program": "The DFT code for the ground state"}, "notes": ["The remaining notes are on the crystal's structure and ground state.", "r²SCAN leaves the 4f electron of trivalent Ce at the Fermi level, which can make an insulator a metal. A partly filled 4f shell has several states in r²SCAN, and a calculation can end in one that is up to 0.1 eV per atom above the lowest.", "r²SCAN can give a metal moments that are too large, or that the real one lacks, and can choose the wrong order."], "caution": "The crystal's structure or ground state is in some doubt; see the notes after the results.", "structure": {"cell": {"a": 4.404, "c": 10.053}, "sites": [["Ce", "2a", 0, 0, 0], ["Rh", "2a", 0, 0, 0.3389], ["Ge", "2a", 0, 0, 0.5771], ["Ge", "4b", 0, 0.5, 0.2358]], "relaxed_in": "r²SCAN", "starting_structure": "a calculated one from the Materials Project"}, "ground_state": {"method": "r²SCAN", "program": "dft", "energy_above_hull_meV_per_atom": 0, "magnetic_order": "antiferromagnetic", "kind_of_order_is_decided_in_this_method": false}, "notes_on_the_results": {"notes": ["A strained cell's electrons did not reach self-consistency.", "The remaining notes are on the crystal's structure and ground state.", "The magnetic order is undecided, since the lowest states are too close to rank with confidence."]}, "run_times": {"this_calculation": ["r²SCAN relaxation in a fixed cell for the elastic constants, 2 runs (10 atoms, 11×11×11 k-mesh, spin-polarised, 4 steps): 21 to 26 min each on 16 vCPUs (AMD EPYC).", "r²SCAN relaxation in a fixed cell for the elastic constants, with its SCF unconverged, 4 runs (10 atoms, 11×11×11 k-mesh, spin-polarised): from 23 min to 48 min (1 step) on 16 vCPUs (AMD EPYC), summing to 2.3 h.", "Together these used 49 vCPU-hours."]}}